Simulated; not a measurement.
{"formula": "CuGa2AsSe2", "space_group": "I-4m2", "property": "self-trapping of a carrier as a small polaron", "of": {"carrier": "electron"}, "method": {"name": "r²SCAN supercell at one k-point, searched from several distortions in PBEsol, with the carrier's self-interaction avoided by taking its energy from an orbital of the distorted, neutral cell and its forces from a run with a twentieth of it, and corrected for the cell's size", "program": "VASP 6.6.1, with our DFT code for the permittivities, and pydefect 0.10.1 for the correction", "known_error": "In 34 cases in oxides and halides, of which only three were free holes, it agreed with measurement on whether a carrier traps itself."}, "notes": ["A starting distortion around a single atom was calculated for Ga, and for no other element.", "The remaining notes are on the crystal's structure and ground state.", "r²SCAN puts Cu's and Ag's filled d levels too high, so such a compound's gap is typically 0.6 to 1.1 eV too narrow, and can close."], "structure": {"cell": {"a": 3.963, "c": 16.921}, "sites": [["Cu", "2a", 0, 0, 0], ["Ga", "4e", 0, 0, 0.3337], ["As", "2c", 0, 0.5, 0.25], ["Se", "4f", 0, 0.5, 0.5803]], "relaxed_in": "r²SCAN", "starting_structure": "a calculated one, made by putting other elements into a structure from the Materials Project or the Crystallography Open Database and relaxing it with the learned potential PET-OMat"}, "values": {"trapping_energy_eV": 0.0}, "ground_state": {"method": "r²SCAN", "program": "our DFT code", "energy_above_hull_meV_per_atom": 12, "magnetic_order": "none"}, "notes_on_the_results": {"notes": ["The supercell has 54 atoms, and its images lie 11.9 Å apart. In that cell, at one mean-value k-point, away from Γ, VASP relaxed two starting distortions with PBEsol, in which none bound the electron, and then the likeliest of them with r²SCAN. In r²SCAN, at that k-point, the undistorted cell's lowest empty orbital is 45% on Ga, 40% on Se, 8% on As and 7% on Cu, counting only what lies within spheres about the atoms, which would miss much of it if it is s-like.", "No self-trapped electron was found. Held on and around one Ga (one with 2 As and 2 Se neighbours), it costs 1.01 eV more than a free electron at the conduction-band bottom, and is on the verge of spreading out. So the trapping energy is given as 0. A large polaron, wider than the cell, isn't ruled out."]}, "run_times": {"this_property": ["Our DFT code, r²SCAN single point (6 atoms, 64 k-points): 6 s on 4 vCPUs (AMD EPYC).", "Our DFT code, r²SCAN DFPT permittivity and Born charges with their ground state (6 atoms, 64 k-points): 4.4 min on 4 vCPUs (AMD EPYC).", "Our DFT code, r²SCAN DFPT Γ-point phonons with their ground state (6 atoms, 64 k-points): 14 min on 4 vCPUs (AMD EPYC).", "pydefect, finite-size charge corrections: 5 s on 4 vCPUs (AMD EPYC)."]}}